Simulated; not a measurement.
{"formula": "BaZrO3", "space_group": "Imma", "property": "Seebeck coefficient against doping and temperature", "of": {"carriers": "holes"}, "method": {"name": "Boltzmann equation at a constant relaxation time, on r²SCAN's bands with spin–orbit coupling", "program": "The DFT code and BoltzTraP2 26.3.1", "known_error": "In our only tests with gaps over 1 eV in r²SCAN, on three oxides and TiCoSb, whose gaps reach 2.2 eV, it fell short of all 14 measured coefficients, typically by a third."}, "notes": ["BoltzTraP2 interpolated the bands from 349 k-points that symmetry leaves distinct, and misses further points near the edges by about 1 meV.", "Each mass is that of one parabolic band with as many holes and the same conductivity or Seebeck coefficient.", "The values without an axis are for grains of all orientations side by side.", "While one sign of carrier conducts, the coefficient depends on how the relaxation time changes with energy, and not on its length. The second set of values has scattering in proportion to the density of states, which in doped crystals missed measurements by more, nearly always falling short, and sometimes had the wrong sign.", "Doping only moves the Fermi level in the static crystal's bands, which is crude at 10²¹ per cm³. Phonon drag and polarons are left out, and whether the crystal can be so doped or so heated isn't calculated.", "The remaining notes are on the crystal's structure and ground state.", "The gap in r²SCAN is typically 20 to 30% too narrow, by our tests."], "caution": "Some of these results are doubtful; see the notes after them.", "structure": {"cell": {"a": 5.946, "b": 8.408, "c": 5.947}, "sites": [["Ba", "4e", 0, 0.25, 0.5], ["Zr", "4a", 0, 0, 0], ["O", "4e", 0, 0.25, 0.0098], ["O", "8g", 0.25, 0.5049, 0.25]], "relaxed_in": "r²SCAN", "starting_structure": "a calculated one from the Open Quantum Materials Database"}, "values": {"net_doping_per_cm3": [1e+18, 1e+19, 1e+20, 1e+21], "seebeck_coefficient_microvolt_per_K": {"300 K": [748, 550, 353, 164], "600 K": [818, 620, 422, 226], "900 K": [855, 656, 458, 260]}, "seebeck_coefficient_with_scattering_by_density_of_states_microvolt_per_K": {"300 K": [694, 496, 304, 144], "600 K": [794, 596, 399, 208], "900 K": [832, 634, 435, 238]}, "seebeck_coefficient_by_axis_microvolt_per_K": {"a": {"300 K": [746, 548, 351, 163], "600 K": [816, 618, 420, 223], "900 K": [851, 653, 455, 257]}, "b": {"300 K": [752, 554, 356, 165], "600 K": [823, 624, 426, 230], "900 K": [861, 663, 465, 267]}, "c": {"300 K": [746, 548, 351, 163], "600 K": [816, 618, 420, 223], "900 K": [851, 653, 455, 256]}}, "conductivity_over_relaxation_time_1e18_per_ohm_m_s": {"300 K": [0.013, 0.13, 1.3, 13], "600 K": [0.013, 0.13, 1.3, 13], "900 K": [0.012, 0.12, 1.2, 12]}, "conductivity_over_relaxation_time_by_axis_1e18_per_ohm_m_s": {"a": {"300 K": [0.014, 0.14, 1.4, 13], "600 K": [0.013, 0.13, 1.3, 13], "900 K": [0.012, 0.12, 1.2, 12]}, "b": {"300 K": [0.013, 0.13, 1.3, 13], "600 K": [0.013, 0.13, 1.3, 13], "900 K": [0.013, 0.13, 1.3, 13]}, "c": {"300 K": [0.014, 0.14, 1.4, 13], "600 K": [0.013, 0.13, 1.3, 13], "900 K": [0.012, 0.12, 1.2, 12]}}, "fermi_level_below_the_valence_band_top_eV": {"300 K": [-0.15, -0.09, -0.03, 0.04], "600 K": [-0.37, -0.25, -0.13, 0.01], "900 K": [-0.59, -0.42, -0.24, -0.05]}, "conductivity_mass_in_electron_masses": {"300 K": [2.1, 2.1, 2.1, 2.1], "600 K": [2.2, 2.2, 2.2, 2.2], "900 K": [2.3, 2.3, 2.3, 2.3]}, "seebeck_mass_in_electron_masses": {"300 K": [7.2, 7.2, 7.2, 6.9], "600 K": [6.2, 6.2, 6.2, 6.0], "900 K": [5.5, 5.5, 5.5, 5.3]}, "highest_power_factor_over_relaxation_time_1e10_W_per_m_K2_s": {"300 K": 35, "600 K": 65, "900 K": 82}, "doping_at_that_power_factor_per_cm3": {"300 K": 1e+21, "600 K": 1e+21, "900 K": 1e+21}, "seebeck_coefficient_at_that_power_factor_microvolt_per_K": {"300 K": 164, "600 K": 226, "900 K": 260}, "gap_of_these_bands_eV": 3.71}, "ground_state": {"method": "r²SCAN", "program": "dft", "energy_above_hull_meV_per_atom": 0, "magnetic_order": "none"}, "notes_on_the_results": {"notes": ["The bands have a gap of 3.71 eV, against a gap of 3.74 eV without spin–orbit coupling.", "Within 0.3 eV of their top, the valence bands have maxima at Γ (one valley, shared by 2 bands), at Γ (one valley, 0.02 eV lower) and at Γ (one valley, shared by 2 bands, 0.19 eV lower).", "The highest power factor is sought among the dopings of 10¹⁷ to 10²¹ per cm³ that give the coefficient the carriers' own sign, and leave the Fermi level within 0.5 eV of the gap. At 300, 600 and 900 K it is still rising at one of those limits.", "The remaining notes are on the crystal's structure and ground state.", "The crystal's relaxation began in space group Pnma with 20 atoms in the primitive cell, and ended within 0.03 Å of the higher symmetry of space group Imma."]}, "run_times": {"this_property": ["r²SCAN+SOC single point with band energies, 3 runs (10 atoms, 4×4×4 k-mesh): from 14 s (bands at 58 k-points) to 29 s (bands at 217 k-points) on 16 vCPUs (AMD EPYC), summing to 61 s.", "BoltzTraP2, band interpolation and Boltzmann transport (10 atoms, 12 bands, 349 irreducible k-points): 6 s on 4 vCPUs (Intel Xeon).", "BoltzTraP2, band interpolation and search for valleys (10 atoms, 12 bands, 349 irreducible k-points): 3 s on 4 vCPUs (Intel Xeon).", "Together these used 17 vCPU-minutes."]}}